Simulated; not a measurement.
{"formula": "CaYPt2In4", "space_group": "Amm2", "property": "electric field gradients and quadrupole couplings", "method": {"name": "r²SCAN", "program": "dft", "known_error": "These runs use's own PAW data, which differ from the ground state's."}, "notes": ["The gradients are for atoms at rest. Vzz is the tensor's principal value of largest size. A coupling is the size of eQVzz/h, for the isotope's tabulated quadrupole moment Q (Stone, IAEA, INDC(NDS)-0833, 2021). A site's number counts its element's sites in the structure's order.", "Spin–orbit coupling is left out, which can move the gradients at and beside Pt and In. In our tests it moved some heavy elements' by next to nothing, and Bi's in Bi₂Se₃ by over half."], "caution": "Some of these results are doubtful; see the notes after them.", "structure": {"cell": {"a": 7.688, "b": 4.421, "c": 10.507}, "sites": [["Ca", "2a", 0, 0, 0], ["Y", "2b", 0.5, 0, 0.1411], ["Pt", "2a", 0, 0, 0.2845], ["Pt", "2b", 0.5, 0, 0.8559], ["In", "4c", 0.1995, 0, 0.7117], ["In", "4c", 0.3003, 0, 0.4299]], "relaxed_in": "r²SCAN", "starting_structure": "a calculated one from the Open Quantum Materials Database"}, "values": {"sites": {"Ca": {"Vzz_1e21_V_per_m2": 3.04, "asymmetry": 0.93, "isotope": "43Ca", "quadrupole_coupling_size_MHz": 3.0, "highest_NQR_line_MHz": 0.583}, "Y": {"Vzz_1e21_V_per_m2": 8.87, "asymmetry": 0.86}, "Pt1": {"Vzz_1e21_V_per_m2": -7.53, "asymmetry": 0.39, "Vzz_axis": "along b"}, "Pt2": {"Vzz_1e21_V_per_m2": 7.51, "asymmetry": 1.0}, "In1": {"Vzz_1e21_V_per_m2": 8.82, "asymmetry": 0.26, "isotope": "115In", "quadrupole_coupling_size_MHz": 165, "highest_NQR_line_MHz": 27.3}, "In2": {"Vzz_1e21_V_per_m2": 6.88, "asymmetry": 0.09, "isotope": "115In", "quadrupole_coupling_size_MHz": 128, "highest_NQR_line_MHz": 21.4}}}, "ground_state": {"method": "r²SCAN", "program": "dft", "energy_above_hull_meV_per_atom": 8, "magnetic_order": "none"}, "notes_on_the_results": {"notes": ["By Löwdin's projections in the DFT code, Pt1's d orbitals hold 9.10 electrons, and dxy + dx²−y² − (dxz + dyz)/2 − dz² is −0.02, with z along the axis of Vzz; Pt2's d orbitals hold 9.05 electrons, and dxy + dx²−y² − (dxz + dyz)/2 − dz² is +0.02, with z along the axis of Vzz. These counts move charge from anions to cations, so they compare only between sites with like neighbours, and to about 0.03 electron. A positive imbalance makes Vzz more positive, but uneven p orbitals, which aren't counted, often outweigh it.", "The gradient at Pt1 and Pt2 is what is left of large parts that cancel.", "At Ca, Y, In1 and In2, a coarser mesh of k-points may change the gradient by up to a quarter, or by 0.04 × 10²¹ V/m² where it is small.", "We haven't compared a gradient at Pt1 and Pt2 with measurement, so the known error doesn't cover it.", "Where the asymmetry is near 1, Vzz's sign and axis say little."]}, "run_times": {"this_property": ["r²SCAN single point with electric field gradients (8 atoms, 2,240 k-points): 1.8 min on 4 vCPUs (Intel Xeon).", "r²SCAN single point with electric field gradients on a coarser k-mesh as a check (8 atoms, 1,080 k-points): 37 s on 4 vCPUs (Intel Xeon).", "r²SCAN single point (8 atoms, 540 k-points): 51 s on 4 vCPUs (AMD EPYC).", "Together these used 13 vCPU-minutes."]}}